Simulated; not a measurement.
{"formula": "AgVOF4", "space_group": "P2_1/c", "property": "elastic stiffness", "method": {"name": "r²SCAN, from the stresses under strains of about 1% with the atoms relaxed, at 0 K", "program": "dft", "known_error": "In our tests of r²SCAN on semiconductors and insulators without moments, the bulk modulus was typically 6% from the measured one (167 crystals), and the shear modulus 4%, mostly too high (57)."}, "notes": ["The constants are the independent ones, in Voigt's notation, with x along a and y in the plane of a and b.", "The first three moduli are a polycrystal's, as Hill's means of Reuss's and Voigt's bounds, and they give the sound speeds and the Debye temperature. The hydrostatic bulk modulus is a single crystal's, in the limit of zero pressure. The minimum conductivity is Cahill's estimate of what vibrations alone would carry in the same solid fully disordered, at high temperature, and isn't the crystal's.", "An elastically stable crystal can still have unstable vibrations.", "The remaining notes are on the crystal's structure and ground state.", "A crystal with this formula and space group has been made, but this one began from another, predicted structure, and needn't have the same arrangement of atoms.", "r²SCAN puts Cu's and Ag's filled d levels too high, so such a compound's gap is typically 1 to 2 eV too narrow, and can close."], "caution": "The crystal's structure or ground state is in some doubt; see the notes after the results.", "structure": {"cell": {"a": 5.44, "b": 4.912, "c": 13.812, "beta": 98.49}, "sites": [["Ag", "4e", 0.174, -0.0317, 0.4158], ["V", "4e", 0.3411, -0.0018, 0.1419], ["O", "4e", 0.1692, 0.7036, 0.5712], ["F", "4e", 0.1164, 0.2875, 0.6878], ["F", "4e", 0.3892, 0.2216, 0.5599], ["F", "4e", 0.3508, 0.3906, 0.3718], ["F", "4e", 0.3809, 0.6749, 0.7592]], "relaxed_in": "r²SCAN", "starting_structure": "a calculated one from the Alexandria database"}, "values": {"bulk_modulus_GPa": 27.2, "shear_modulus_GPa": 11.7, "young_modulus_GPa": 30.6, "poisson_ratio": 0.31, "elastically_stable": true, "elastic_constants_GPa": {"C11": 46.7, "C12": 24.8, "C13": 15.5, "C22": 45.8, "C23": 19.3, "C33": 43.7, "C44": 12.5, "C55": 8.2, "C66": 15.4, "C15": 5.4, "C25": 3.8, "C35": 3.2, "C46": 3.8}, "density_g_per_cm3": 4.56, "hydrostatic_bulk_modulus_GPa": 26.1, "bulk_modulus_bounds_GPa": [26.1, 28.4], "shear_modulus_bounds_GPa": [11.0, 12.3], "universal_anisotropy_index": 0.68, "bulk_over_shear_modulus": 2.33, "young_moduli_along_x_y_z_GPa": [31.3, 29.4, 34.6], "linear_compressibilities_along_x_y_z_per_TPa": [13.4, 9.76, 15.2], "longitudinal_sound_speed_km_per_s": 3.06, "transverse_sound_speed_km_per_s": 1.6, "mean_sound_speed_km_per_s": 1.79, "debye_temperature_K": 226, "minimum_lattice_thermal_conductivity_W_per_m_K": 0.63}, "ground_state": {"method": "r²SCAN", "program": "dft", "energy_above_hull_meV_per_atom": 0, "magnetic_order": "none"}, "notes_on_the_results": {"notes": ["The remaining notes are on the crystal's structure and ground state.", "The crystal's relaxation moved far from the starting structure."]}, "run_times": {"this_property": ["r²SCAN relaxation in a fixed cell for the elastic constants, 9 runs (28 atoms, 60 k-points): from 7 s (2 steps) to 63 s (6 steps) on 16 vCPUs, summing to 5.2 min."]}}